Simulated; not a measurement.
{"formula": "ZrTi2Fe3", "space_group": "P4/mmm", "property": "Bader charges", "method": {"name": "r²SCAN, with Bader's analysis of the density", "program": "our DFT code", "known_error": "In our tests on over 100 crystals, our DFT code's and VASP's mean charges of an element differed by 0.01 e in the median, and by about 0.3 e at most, in perchlorates, where our DFT code's match a calculation with all the electrons."}, "notes": ["Sites are numbered by element in the order of the structure's list, and are given only where an element's atoms differ by 0.05 e or more.", "A Bader charge is not an oxidation state: in a salt it's usually smaller, and in an alloy it also counts how the atoms share the space.", "Our own script averages the atoms' charges, and gives any maximum of the density on a bond between two like atoms of a non-metal or metalloid to those atoms.", "Electrons between the atoms, as in an electride, count as an atom's unless the density has a maximum there.", "The remaining notes are on the crystal's structure and ground state.", "r²SCAN puts the magnetic metals Cr, Fe and Co too low in energy beside many of their compounds, so one that has been made can seem unstable, most of all where that element is among its competing phases.", "r²SCAN can give a metal moments that are too large, or that the real one lacks, and can choose the wrong order."], "structure": {"cell": {"a": 3.078, "c": 9.272}, "sites": [["Zr", "1a", 0, 0, 0], ["Ti", "2g", 0, 0, 0.3387], ["Fe", "1d", 0.5, 0.5, 0.5], ["Fe", "2h", 0.5, 0.5, 0.1845]], "relaxed_in": "r²SCAN", "starting_structure": "a calculated one from the Alexandria database"}, "values": {"mean_charges_e": {"Zr": 1.19, "Ti": 1.18, "Fe": -1.18}, "charges_of_unlike_sites_e": {"Fe1": -1.15, "Fe2": -1.2}, "mean_basin_volumes_Å3": {"Zr": 14.4, "Ti": 10.5, "Fe": 17.5}}, "ground_state": {"method": "r²SCAN", "program": "our DFT code", "energy_above_hull_meV_per_atom": 83, "magnetic_order": "ferrimagnetic"}, "run_times": {"this_property": ["Our DFT code, r²SCAN single point with Bader charges (6 atoms, 1,014 k-points, spin-polarised): 34 s on 4 vCPUs (AMD EPYC)."]}}